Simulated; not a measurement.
{"formula": "Cs2MnV2O6Br2", "space_group": "Cmm2", "property": "relaxed structure and formation energy", "method": {"name": "r²SCAN+U (U = 1.7 eV on Mn and 1 eV on V)", "program": "dft", "known_error": "On oxides and halides with a U in our tests, it missed measured formation enthalpies by 0.03 eV per atom and volumes by 1% on average. Its competing phases and elements may have used one too. Put on one zero, their energies agreed within 0.13 meV per atom in nine of ten, but about one magnetic run in fifty ended in another state."}, "notes": ["A learned potential took the relaxation's first steps, and DFT finished it. No distortion of lower symmetry was looked for, except any that an order of spins or orbitals brings, so the crystal may be unstable against one.", "The hull is built from a list of measured and predicted phases of these elements, in the same method. Most of those were relaxed by a learned potential and then loosely by DFT, which in a few left the potential's cell as it was.", "The energies of the metals with a U, and of O₂, F₂ and Cl₂, each have a shift that is fitted to measured formation enthalpies.", "A label such as O1 counts that element's sites, in the structure's order.", "Our list of phases has no other structure of this formula, so none was compared.", "Its gap is called direct or indirect in the zone of the magnetic cell, which is twice as large as the crystal's primitive cell and folds its bands.", "In our tests on oxides of divalent Mn or Ni, the gap in r²SCAN with a U was mostly too narrow, by up to 1.8 eV.", "r²SCAN+U can choose the wrong magnetic order, or give one to a crystal that really has none."], "structure": {"cell": {"a": 5.671, "b": 17.862, "c": 5.724}, "sites": [["Cs", "4e", 0, 0.3656, 0], ["Mn", "2a", 0, 0, 0.467], ["V", "4e", 0, 0.1999, 0.4943], ["O", "4c", 0.25, 0.25, 0.3833], ["O", "4e", 0, 0.1117, 0.3972], ["O", "4e", 0, 0.2018, 0.7769], ["Br", "2a", 0, 0, 0.9275], ["Br", "2b", 0, 0.5, 0.4745]], "relaxed_in": "r²SCAN+U (U = 1.7 eV on Mn and 1 eV on V)", "before_relaxation": {"source": "a calculated one from the Materials Project", "space_group": "Cmm2", "cell": {"a": 5.763, "b": 17.99, "c": 6.032}, "sites": [["Cs", "4e", 0, 0.3666, 0], ["Mn", "2a", 0, 0, 0.4885], ["V", "4e", 0, 0.1997, 0.4926], ["O", "4c", 0.25, 0.25, 0.3842], ["O", "4e", 0, 0.1103, 0.3985], ["O", "4e", 0, 0.202, 0.7666], ["Br", "2a", 0, 0, 0.9194], ["Br", "2b", 0, 0.5, 0.4716]]}}, "values": {"formation_energy_eV_per_atom": -2.228, "energy_above_hull_meV_per_atom": 11, "band_gap_eV": 2.24, "gap_is_direct": false, "least_direct_gap_eV": 2.26, "density_g_per_cm3": 3.89, "volume_Å3_per_atom": 22.3, "magnetic_order": "antiferromagnetic", "kind_of_order_is_decided_in_this_method": true, "net_moment_μB_per_formula_unit": 0.0, "dimensions_of_bonding": 3, "is_polar": true, "nearest_neighbours_Å": {"V–O": 1.62, "Mn–O": 2.03, "Mn–Br": 2.64, "Cs–O": 3.19}, "neighbours": {"Cs": "7 O (1 at 3.19, 4 at 3.33 and 2 at 3.66 Å) and 4 Br (1 at 3.62, 2 at 3.74 and 1 at 3.85 Å) [2 more O at 4.33 Å]", "Mn": "2 O at 2.03 Å (157° apart) and 4 Br (1 at 2.64, 2 at 2.84 and 1 at 3.09 Å) [MnO₂Br₄ octahedron, uneven bonds, angles 79 to 101°]", "V": "4 O (1 at 1.62, 1 at 1.67 and 2 at 1.79 Å) [VO₄ tetrahedron, uneven bonds, angles 104 to 111°]", "O1": "2 V at 1.79 Å (138° apart) and 2 Cs at 3.33 Å", "O2": "1 V at 1.67 Å, 1 Mn at 2.03 Å (V–O–Mn 149°) and 2 Cs at 3.66 Å", "O3": "1 V at 1.62 Å and 3 Cs (1 at 3.19 and 2 at 3.33 Å)", "Br1": "2 Mn at 2.64 and 3.09 Å (180° apart) and 4 Cs at 3.74 Å", "Br2": "2 Mn at 2.84 Å (178° apart) and 4 Cs (2 at 3.62 and 2 at 3.85 Å)"}, "shortest_distances_of_other_pairs_Å": {"V–V": 3.35, "Mn–V": 3.57}, "lowest_mixture_of_other_formulas": [{"formula": "MnV2O6", "space_group": "C2/m", "share_of_atoms": 0.692, "formation_energy_eV_per_atom": -2.333, "structure_is_from": "the Materials Project"}, {"formula": "CsBr", "space_group": "Pm-3m", "share_of_atoms": 0.308, "formation_energy_eV_per_atom": -2.027, "structure_is_from": "the Materials Project"}], "energy_above_that_mixture_meV_per_atom": 11}, "notes_on_the_results": {"notes": ["Through its 2 O and 4 Br, Mn shares corners with 4 Mn (Mn–Br–Mn 178 to 180°) and 2 V. Through its 4 O, V shares corners with 1 Mn and 2 V (V–O–V 138°). That count leaves out Cs.", "The formation energy is relative to bcc Cs, Mn's fitted energy, V's fitted energy, O₂'s fitted energy and solid Br₂.", "Occupations of the d shells' natural orbitals, out of 1 for each spin, with U = 1.7 eV on Mn and 1 eV on V: Mn, majority 1.00, 0.99 × 3, 0.97 and minority 0.10, 0.07, 0.04, 0.03, 0.02; V, majority 0.39, 0.36, 0.32, 0.31, 0.29 and minority 0.38, 0.34, 0.31, 0.30, 0.28."]}, "run_times": {"relaxation_and_ground_state": ["r²SCAN+U single point, 7 runs (spin-polarised): from 16 s (13 atoms, 48 k-points, light settings) to 56 s (26 atoms, 24 k-points, light settings) on 4 vCPUs, summing to 3.8 min.", "r²SCAN+U single point, 5 runs (spin-polarised): from 16 s (26 atoms, 18 k-points, light settings) to 43 s (26 atoms, 96 k-points) on 16 vCPUs (AMD EPYC), summing to 2.2 min.", "r²SCAN+U relaxation (13 atoms, 36 k-points, spin-polarised, 7 steps): 20 s on 16 vCPUs (AMD EPYC).", "r²SCAN+U single point with band energies, 2 runs (26 atoms, 96 k-points, spin-polarised): 81 s (bands at 59 k-points) and 90 s (bands at 47 k-points) on 16 vCPUs (AMD EPYC).", "Together these used 1.7 vCPU-hours."]}}